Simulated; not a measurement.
{"formula": "Rb2CoO3", "space_group": "Cmce", "property": "band gap", "method": {"name": "HSE06, without phonons or spin–orbit coupling", "program": "dft", "known_error": "In our tests on 44 magnetic insulators of 3d metals, HSE06 missed the measured gap, mostly an edge of absorption, by 0.7 eV on average, and was usually too wide."}, "notes": ["Whether the gap is direct is judged in the zone of the magnetic cell, which is twice as large as the crystal's primitive cell and folds its bands.", "Excitations within a partly filled d shell can absorb light far below this gap.", "The remaining notes are on the crystal's structure and ground state.", "r²SCAN+U can choose the wrong magnetic order, or give one to a crystal that really has none."], "values": {"band_gap_eV": 3.09, "gap_type": "indirect, but nearly direct", "least_direct_gap_eV": 3.11, "sizes_of_the_largest_moments_within_atomic_spheres_μB": {"Co": 2.97, "O": 0.49}}, "structure": {"cell": {"a": 5.846, "b": 11.825, "c": 13.163}, "sites": [["Rb", "8f", 0, 0.0587, 0.1405], ["Rb", "8f", 0, 0.1363, 0.5751], ["Co", "8f", 0, 0.2432, 0.3293], ["O", "8e", 0.25, 0.2733, 0.25], ["O", "8f", 0, 0.0988, 0.3606], ["O", "8f", 0, 0.1682, 0.9356]], "relaxed_in": "r²SCAN+U (U = 2.3 eV on Co)", "starting_structure": "a calculated one from the Materials Cloud three-dimensional crystals database, as copied in the data set Massive Atomic Diversity"}, "ground_state": {"method": "r²SCAN+U", "program": "dft", "energy_above_hull_meV_per_atom": 0, "band_gap_eV": 1.81, "magnetic_order": "antiferromagnetic"}, "run_times": {"this_property": ["HSE06 single point with band energies (48 atoms, 8 k-points, bands at 5 k-points, spin-polarised): 1.9 min on 32 vCPUs (AMD EPYC)."]}}